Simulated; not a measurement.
{"formula": "SrLaVO4", "space_group": "I4mm", "property": "quasiparticle band gap", "method": {"name": "G₀W₀ from HSE06, without phonons or spin–orbit coupling, but for the values that name the coupling", "program": "VASP 6.6.1", "known_error": "In our tests on 15 magnetic insulators of 3d metals, G₀W₀ from HSE06 was within 0.45 eV of the measured gap, mostly an optical one, in five of divalent manganese, and 0.8 to 1.8 eV too wide in the others, but in one more, which r²SCAN leaves nearly without a gap, it was 1.1 eV too narrow."}, "notes": ["The d orbitals of V are filled as in the ground state, but neither HSE06 nor G₀W₀ has a U.", "Whether the gap is direct is judged in the zone of the magnetic cell, which is twice as large as the crystal's primitive cell and folds its bands.", "HSE06 can hold up moments and open a false gap in a compound that is really a metal, as many with one d electron or a mixed valence are.", "VASP gives the quasiparticle levels, in the ground state's magnetic order, and our own scripts extrapolate them in k-points and basis and interpolate them between k-points.", "The remaining notes are on the crystal's structure and ground state.", "r²SCAN+U can choose the wrong magnetic order, or give one to a crystal that really has none."], "caution": "Some of these results are doubtful; see the notes after them.", "structure": {"cell": {"a": 3.867, "c": 12.682}, "sites": [["Sr", "2a", 0, 0, 0], ["La", "2a", 0, 0, 0.2878], ["V", "2a", 0, 0, 0.6411], ["O", "2a", 0, 0, 0.47], ["O", "2a", 0, 0, 0.8088], ["O", "4b", 0, 0.5, 0.147]], "relaxed_in": "r²SCAN+U (U = 1 eV on V)", "starting_structure": "a calculated one from the Materials Project"}, "values": {"band_gap_eV": 2.42, "gap_type": "indirect, but nearly direct", "least_direct_gap_eV": 2.43, "numerical_error_eV": 0.2, "band_gap_with_spin_orbit_eV": 2.4, "band_gap_in_HSE06_eV": 2.0, "quasiparticle_weight_at_valence_top": 0.76, "quasiparticle_weight_at_conduction_bottom": 0.78}, "ground_state": {"method": "r²SCAN+U", "program": "our DFT code", "energy_above_hull_meV_per_atom": 0, "band_gap_eV": 0.73, "magnetic_order": "antiferromagnetic"}, "notes_on_the_results": {"notes": ["Other k-points, in another valley or along a flat band, lie so near an edge in energy that whether the gap is direct is too close to tell.", "By their charge within the atoms' spheres, the states at the top are 69% V d and 15% O p, and those at the bottom 68% V d. In these runs HSE06's own gap is 2.00 eV, and these two states lie 2.03 eV apart in it. The electrons' permittivity ε∞, in the RPA on HSE06's orbitals, is 4.0 on the finest mesh. The quasiparticles' weights Z are 0.76 at the top and 0.78 at the bottom.", "Convergence: meshes of 8 and 15 k-points, with the screening and the empty bands cut off at 100 eV, put the two edge states 2.36 eV apart. Extrapolating the mesh changes that by −0.01 eV, and extrapolating the basis by +0.07 eV. These steps are numerical, and only their sum is G₀W₀'s gap. The basis's effect was found by G₀W₀ from r²SCAN+U on a coarse mesh, with cutoffs of up to 310 eV, and carried to these states by a fit on their orbitals. The gap's numerical error is about ±0.20 eV, mostly from the basis.", "With spin–orbit coupling and the spins along c, the gap is 2.40 eV. The shifts are those of like states in PBEsol+U, at the edges' k-points and others near them in energy. They are found in a fixed potential, so any reordering of the d orbitals is left out. Self-consistent r²SCAN+U was tried first, but didn't finish, or didn't reach this state or find its like levels."]}, "run_times": {"this_property": ["Our DFT code, r²SCAN+U single point with band energies (14 atoms, 200 k-points, bands at 3 k-points, spin-polarised): 12 s on 16 vCPUs (Intel Xeon)."]}}